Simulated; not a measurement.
{"formula": "MgRh4Zn2Sn", "space_group": "R-3m", "property": "optical response and colour of a metal", "method": {"name": "r²SCAN", "program": "dft", "known_error": "In our tests on 21 metals, its reflectance near 633 nm missed the measured one by 4 percentage points in the median, but by 19 to 28 in copper, TiN and AuAl₂, and in an earlier test by 38 in VN."}, "notes": ["The spectrum is that of independent particles, without local fields or spin–orbit coupling. The free electrons' damping isn't calculated, but taken as 0.1 eV. The transitions between bands are smeared by 0.1 eV, and their lifetimes, which would smooth peaks and dips, are left out.", "A reflectance is a flat surface's at normal incidence, and the colour is that of its mirror reflection in daylight. They and ε are means over polarisations. The film is free-standing and has that mean ε, and the sunlight is AM1.5G. The sphere is far smaller than the wavelength, and a value for a range is a mean over photon energy.", "The lowest plasmon is taken as the first energy at which ε₁ rises through zero with an ε₂ under 2, or under 5 if that zero is sharp. The strongest peak of energy loss can lie far higher. Over 8 eV ε₁ often grazes zero, so the plasmon can be many eV wide, and another zero could have counted. Its energy hasn't been tested against measurement."], "values": {"unscreened_plasma_energy_of_free_electrons_eV": 5.46, "least_unscreened_plasma_energy_over_polarisations_eV": 5.3, "polarisation_of_plasmon_and_onset": "none, as they are those of the mean ε", "lowest_plasmon_eV": 18.01, "interband_onset_eV": null, "reflectance_percent": {"450 nm": 53, "550 nm": 53, "633 nm": 52, "650 nm": 52}, "permittivity_at_633_nm": {"ε1": -0.14, "ε2": 17}, "interband_ε2": {"0.5 eV": 18, "0.75 eV": 16, "1 eV": 17, "1.25 eV": 19, "1.5 eV": 19, "2 eV": 17, "3 eV": 9.6, "5 eV": 6.7}, "plasmonic_quality_−ε1/ε2_at_633_nm": 0.01, "colour_CIELAB": {"L*": 78, "a*": -1, "b*": 1, "C*": 1}, "sunlight_absorbed_by_an_opaque_piece_percent": 42, "daylight_through_a_10_nm_film_percent": 26, "width_of_hyperbolic_range_eV": 0.0, "absorption_of_a_small_sphere_in_water_um2_per_um3": {"400 to 700 nm": 19, "700 to 1350 nm": 7.1}, "mean_interband_ε2_from_800_to_2500_nm": 18}, "structure": {"cell": {"a": 4.337, "c": 21.281}, "sites": [["Mg", "3a", 0, 0, 0], ["Rh", "6c", 0, 0, 0.126], ["Rh", "6c", 0, 0, 0.3765], ["Zn", "6c", 0, 0, 0.255], ["Sn", "3b", 0, 0, 0.5]], "relaxed_in": "r²SCAN", "starting_structure": "a calculated one from the Alexandria database"}, "ground_state": {"method": "r²SCAN", "program": "dft", "energy_above_hull_meV_per_atom": 11, "magnetic_order": "none"}, "notes_on_the_results": {"notes": ["The free electrons' plasma energy is 5.46 eV (5.5 across c and 5.3 along c). The mean ε₁ first rises through zero at 4.06 eV, but with an ε₂ of 5.7 that is too damped to count as a plasmon. The lowest zero that is sharp, or has little loss, is the plasmon at 18.01 eV.", "Up to 8 eV, the mean ε₂ of the transitions between bands has local peaks of 20 at 1.4 eV and 7.3 at 5.2 eV. It is already over 1 at 0.3 eV, the lowest energy that is looked at, so no onset is given. A clear window, in which it stays under 1 just above the plasmon, is looked for only where the plasmon lies under 5 eV.", "At 633 nm, by axis, ε is −0.27 + 18i across c and 0.11 + 17i along c.", "Between 0.5 and 5 eV, a small sphere of it in water absorbs with its most prominent peak at 3.93 eV, where its cross-section for each volume is 56 μm² per μm³ and ε is −0.69 + 6.0i for the polarisation that absorbs most. The sphere's plasmon needs ε₁ near −3.5 and a small ε₂.", "From 1.94 eV to 2.17 eV, ε₁ is negative for one polarisation and positive for another, and that is the widest of several such stretches. But to count as hyperbolic it has to be larger in size than ε₂ in both, and no such range is 0.05 eV wide. Within that stretch it comes nearest at 2.08 eV, where ε is −0.86 + 18i across c and 0.46 + 17i along c."]}, "run_times": {"this_property": ["r²SCAN single point with independent-particle optics (8 atoms, 500 k-points, 115 bands, k·p interpolation between the k-points): 83 s on 4 vCPUs (AMD EPYC)."]}}